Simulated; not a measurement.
{"formula": "SrLuCuTeSe2", "space_group": "Cmcm", "property": "electric field gradients and quadrupole couplings", "method": {"name": "r²SCAN+rVV10", "program": "dft", "known_error": "In our tests on 74 crystals, 83 quadrupole couplings of various elements lay typically 10% from the measured ones, and within 25% four times in five, though small ones can be far off."}, "notes": ["The gradients are for atoms at rest. Vzz is the tensor's principal value of largest size. A coupling is the size of eQVzz/h, for the isotope's tabulated quadrupole moment Q (Stone, IAEA, INDC(NDS)-0833, 2021).", "Spin–orbit coupling is left out, which can move the gradients at and beside Lu and Te. In our tests it moved some heavy elements' by next to nothing, and Bi's in Bi₂Se₃ by over half.", "The remaining notes are on the crystal's structure and ground state.", "r²SCAN+rVV10 puts Cu's and Ag's filled d levels too high, so such a compound's gap is typically 0.6 to 1.1 eV too narrow, and can close."], "structure": {"cell": {"a": 4.084, "b": 13.881, "c": 10.894}, "sites": [["Sr", "4c", 0, 0.2249, 0.25], ["Lu", "4a", 0, 0, 0], ["Cu", "4c", 0, 0.5272, 0.25], ["Te", "4c", 0, 0.9105, 0.25], ["Se", "8f", 0, 0.3702, 0.5676]], "relaxed_in": "r²SCAN+rVV10", "starting_structure": "a calculated one from the Open Quantum Materials Database"}, "values": {"sites": {"Sr": {"Vzz_1e21_V_per_m2": -2.8, "asymmetry": 0.57, "isotope": "87Sr", "quadrupole_coupling_size_MHz": 20.6, "highest_NQR_line_MHz": 3.35}, "Lu": {"Vzz_1e21_V_per_m2": 4.52, "asymmetry": 0.53, "isotope": "175Lu", "quadrupole_coupling_size_MHz": 381, "highest_NQR_line_MHz": 79.3}, "Cu": {"Vzz_1e21_V_per_m2": 1.78, "asymmetry": 0.3, "Vzz_axis": "along a", "isotope": "63Cu", "quadrupole_coupling_size_MHz": 9.48, "highest_NQR_line_MHz": 4.81}, "Te": {"Vzz_1e21_V_per_m2": -7.85, "asymmetry": 0.49}, "Se": {"Vzz_1e21_V_per_m2": 8.21, "asymmetry": 0.4}}}, "ground_state": {"method": "r²SCAN+rVV10", "program": "dft", "energy_above_hull_meV_per_atom": 45, "magnetic_order": "none"}, "notes_on_the_results": {"notes": ["By Löwdin's projections, Cu's d orbitals hold 9.80 electrons, and dxy + dx²−y² − (dxz + dyz)/2 − dz² is −0.01, with z along the axis of Vzz. These counts move charge from anions to cations, so they compare only between sites with like neighbours, and to about 0.03 electron. A positive imbalance makes Vzz more positive, but uneven p orbitals, which aren't counted, often outweigh it."]}, "run_times": {"this_property": ["r²SCAN+rVV10 single point with electric field gradients (12 atoms, 144 k-points): 55 s on 4 vCPUs (Intel Xeon).", "r²SCAN+rVV10 single point (12 atoms, 144 k-points): 78 s on 4 vCPUs (Intel Xeon).", "Together these used 8.9 vCPU-minutes."]}}